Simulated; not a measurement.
{"formula": "Sr4Zn3F14", "space_group": "P-62m", "property": "spontaneous polarisation and its reversal", "method": {"name": "the symmetry of the structure as r²SCAN relaxed it, within 0.03 Å", "program": "dft", "known_error": "A shallow polar well can be lost in this method, as that of SbSI, a real ferroelectric, was in our tests."}, "notes": ["The remaining notes are on the crystal's structure and ground state.", "The gap of a halide in r²SCAN is typically 25 to 35% too narrow, by our tests."], "values": {"spontaneous_polarisation_μC_per_cm2": 0}, "structure": {"cell": {"a": 6.763, "c": 7.115}, "sites": [["Sr", "2c", "1/3", "2/3", 0], ["Sr", "2e", 0, 0, 0.2382], ["Zn", "3g", 0.4582, 0, 0.5], ["F", "2d", "1/3", "2/3", 0.5], ["F", "3f", 0.7333, 0, 0], ["F", "3g", 0.7586, 0, 0.5], ["F", "6i", 0.3903, 0, 0.2325]], "relaxed_in": "r²SCAN", "starting_structure": "a measured one from the Crystallography Open Database"}, "ground_state": {"method": "r²SCAN", "program": "dft", "energy_above_hull_meV_per_atom": 6, "magnetic_order": "none"}, "notes_on_the_results": {"notes": ["The polar starting structure relaxes into one that isn't polar, and so has nothing to reverse.", "The remaining notes are on the crystal's structure and ground state.", "The crystal's relaxation began in space group Cm with 21 atoms in the primitive cell, and ended within 0.03 Å of the higher symmetry of space group P-62m."]}}